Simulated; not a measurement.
{"formula": "SrMnTeO6", "space_group": "P312", "property": "infrared spectrum", "method": {"name": "r²SCAN+U (U = 1.7 eV on Mn), from the harmonic vibrations at Γ and the Born charges, with those charges from Berry phases, and with the electronic permittivity in HSE06", "program": "dft", "known_error": "In our tests of r²SCAN on 200 measured infrared and Raman lines of 41 crystals, half of the frequencies were within 1.6% and nine in ten within 7%, soft ones worst, but no intensity was compared with a measurement; none of those tests was on a magnet."}, "notes": ["In our tests HSE06's electronic permittivity was 5% below the measured one in MnO, and 7 to 25% below PBEsol+U's in four oxides.", "By symmetry, the optical modes are 3A1, seen in Raman spectra alone; 5A2, seen in infrared spectra alone; and 8E, seen in both Raman and infrared spectra.", "Only a few kinds of bond are examined in naming a mode's motion, so it may also stretch others.", "The magnetic order has less symmetry than the atoms, and the modes are averaged over its domains, so any splitting that it causes is left out.", "The lines are at their harmonic, transverse frequencies. Stability away from Γ wasn't calculated. Intensities are areas, averaged over directions and for a mole of the formula as it's written. A relative one has the largest as 100, and is null where symmetry forbids the line. Brackets give the direction of the field that is absorbed. Only the main shares of the kinetic energy are given.", "The values leave out spin–orbit coupling.", "The remaining notes are on the crystal's structure and ground state.", "In our tests on oxides, the gap in r²SCAN with a U missed measured ones by 0.5 eV on average, and was about as often too wide as too narrow.", "r²SCAN+U can choose the wrong magnetic order, or give one to a crystal that really has none."], "values": {"infrared_active_lines": 13, "strongest_line_cm-1": 480, "its_intensity_km_per_mol": 2884, "total_intensity_km_per_mol": 6152, "highest_polar_longitudinal_frequency_cm-1": 729, "lines": [{"frequency_cm-1": 127, "symmetry": "E (⊥ c)", "relative_intensity": 6, "raman_active": true, "kinetic_energy": "Sr 75%"}, {"frequency_cm-1": 149, "symmetry": "A2 (∥ c)", "relative_intensity": 5, "raman_active": false, "kinetic_energy": "Sr 62%, O 30%"}, {"frequency_cm-1": 205, "symmetry": "A2 (∥ c)", "relative_intensity": 0, "raman_active": false, "kinetic_energy": "Te 47%, Mn 38%"}, {"frequency_cm-1": 230, "symmetry": "E (⊥ c)", "relative_intensity": 3, "raman_active": true, "kinetic_energy": "O 98%"}, {"frequency_cm-1": 279, "symmetry": "A2 (∥ c)", "relative_intensity": 1, "raman_active": false, "kinetic_energy": "O 75%"}, {"frequency_cm-1": 323, "symmetry": "A1", "relative_intensity": null, "raman_active": true, "kinetic_energy": "O 100%"}, {"frequency_cm-1": 330, "symmetry": "E (⊥ c)", "relative_intensity": 28, "raman_active": true, "kinetic_energy": "O 79%, Te 21%"}, {"frequency_cm-1": 390, "symmetry": "E (⊥ c)", "relative_intensity": 0, "raman_active": true, "kinetic_energy": "Mn 53%, Te 24%, O 23%"}, {"frequency_cm-1": 480, "symmetry": "E (⊥ c)", "relative_intensity": 100, "raman_active": true, "kinetic_energy": "O 78%, Mn 21%", "motion": "stretches Mn–O"}, {"frequency_cm-1": 518, "symmetry": "E (⊥ c)", "relative_intensity": 26, "raman_active": true, "kinetic_energy": "O 97%", "motion": "stretches Mn–O"}, {"frequency_cm-1": 576, "symmetry": "A2 (∥ c)", "relative_intensity": 3, "raman_active": false, "kinetic_energy": "O 88%", "motion": "stretches Mn–O"}, {"frequency_cm-1": 589, "symmetry": "E (⊥ c)", "relative_intensity": 11, "raman_active": true, "kinetic_energy": "O 95%", "motion": "stretches Te–O"}, {"frequency_cm-1": 630, "symmetry": "A1", "relative_intensity": null, "raman_active": true, "kinetic_energy": "O 100%", "motion": "stretches Mn–O"}, {"frequency_cm-1": 642, "symmetry": "A2 (∥ c)", "relative_intensity": 23, "raman_active": false, "kinetic_energy": "O 71%, Mn 15%", "motion": "stretches Te–O"}, {"frequency_cm-1": 696, "symmetry": "E (⊥ c)", "relative_intensity": 6, "raman_active": true, "kinetic_energy": "O 94%", "motion": "stretches Te–O"}, {"frequency_cm-1": 699, "symmetry": "A1", "relative_intensity": null, "raman_active": true, "kinetic_energy": "O 100%", "motion": "stretches Te–O"}]}, "structure": {"cell": {"a": 5.084, "c": 5.42}, "sites": [["Sr", "1a", 0, 0, 0], ["Mn", "1d", "1/3", "2/3", 0.5], ["Te", "1f", "2/3", "1/3", 0.5], ["O", "6l", 0.0029, 0.3803, 0.6977]], "relaxed_in": "r²SCAN+U (U = 1.7 eV on Mn)", "starting_structure": "a calculated one from the Alexandria database"}, "ground_state": {"method": "r²SCAN+U", "program": "dft", "energy_above_hull_meV_per_atom": 0, "magnetic_order": "antiferromagnetic"}, "notes_on_the_results": {"notes": ["The Born charges, as means over directions and each element's atoms, are 2.78 for Sr, 3.52 for Mn, 4.85 for Te and −1.86 for O. A line's dipole needn't follow from the mean Born charges, since their principal values run from 1.98 to 4.29 for Mn, from 2.40 to 6.07 for Te and from −2.95 to −0.94 for O."]}, "run_times": {"this_property": ["r²SCAN+U finite-difference Γ-point phonons with their ground state (36 atoms, 18 k-points, spin-polarised): 11 min on 16 vCPUs (AMD EPYC).", "r²SCAN+U single point with Berry-phase polarisation, 55 runs (36 atoms, 3×3×3 k-mesh, spin-polarised): 18 to 48 s each on 16 vCPUs, summing to 33 min.", "HSE06 single point (36 atoms, 9 k-points, spin-polarised): 55 s on 16 vCPUs (AMD EPYC).", "HSE06 DFPT permittivity and Born charges with their ground state (36 atoms, 9 k-points, further k-points of its own for the field's response, spin-polarised): 7.5 min on 32 vCPUs (AMD EPYC).", "Together these used 16 vCPU-hours."]}}